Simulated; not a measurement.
{"formula": "RhIrAl2", "space_group": "Fm-3m", "property": "phonon-limited electrical resistivity", "method": {"name": "An attempt at harmonic phonons and their coupling to the electrons by linear response in r²SCAN, without spin–orbit coupling, and then at the Boltzmann equation, whose result our own script scales to the converged plasma energy", "program": "dft"}, "notes": ["Rh and Ir are ordered here on sites with like surroundings, over which a real sample may mix them at random. The resistivity is the ordered model's. Scattering by disorder is left out, and can far outweigh the phonons', so the disordered alloy's may be many times higher.", "The DFT code relaxed the crystal again in r²SCAN, where its volume is the same. Linear response gave its harmonic phonons and their coupling to the electrons, on a mesh that stands for a supercell 13 Å wide. The electrons' smearing of 0.4 eV, with which the phonons were calculated, can hide a weak charge-density wave. For the sums over the Fermi surface, the phonons and their coupling were interpolated onto a much denser mesh.", "Spin–orbit coupling is left out, which may matter with Ir."], "caution": "Some of these results are doubtful; see the notes after them.", "values": {"resistivity_300K_microohm_cm": null}, "structure": {"cell": {"a": 5.973}, "sites": [["Rh", "4a", 0, 0, 0], ["Ir", "4b", 0.5, 0.5, 0.5], ["Al", "8c", 0.25, 0.25, 0.25]], "relaxed_in": "r²SCAN", "starting_structure": "a calculated one from the Materials Project"}, "ground_state": {"method": "r²SCAN", "program": "dft", "energy_above_hull_meV_per_atom": 0, "magnetic_order": "none"}, "notes_on_the_results": {"notes": ["No value is given. Its Fermi surface has features that are too fine for the mesh. There were 4 runs, in which the phonons' mesh, the k-points and the Fermi surface's mesh stood for supercells of the following widths. At 13, 38 and 101 Å, the Fermi surface wasn't well resolved, and λ was 0.18. At 13, 38 and 135 Å, the same happened. At 13, 38 and 177 Å, the same happened. At 13, 38 and 236 Å, the same happened. No larger mesh was tried, by our limits on a calculation's memory and time.", "The run's numbers follow all the same. They may be far off.", "By the Boltzmann equation, phonons give a perfect crystal 5.03 μΩ cm at 300 K.", "Carriers, in r²SCAN: a plasma energy of 4.71 eV, 0.34 states per eV per atom at the Fermi level, and a root mean square speed of 0.57 × 10⁶ m/s. The density of states is averaged over much less than 0.1 eV, and a mean over that range differs from it.", "Scattering: λ = 0.18, and λ_tr = 0.13 with each collision counted by how much it turns the current. Half of λ_tr comes from phonons under 20.3 meV. The lifetime, by Drude's formula, is 43.8 fs.", "In μΩ cm, the resistivity is 1207 λ_tr over the square of the plasma energy in eV, times 0.91 for how fully 300 K excites the phonons, and times 0.77 for the rest: the current favours the states that scatter least, and the bands change within kT of the Fermi level. With only the temperature and the phonons' excitation changed, as in Ziman's formula, it rises by 0.392% per K at 300 K, and falls to 0.62 μΩ cm at 77 K, where that formula errs high. Half of the resistivity at 77 K comes from phonons under 15.8 meV.", "The mean free path, weighted by the current, is 62.1 nm. A square wire 8 nm wide along an edge of the cubic cell would have 39.9 μΩ cm, if its walls scatter every electron diffusely. Wires in other directions may differ: in our two tests on cubic metals, they gave up to 7% more in NiAl, and about twice as much in ReO₃.", "By Drude's formula, the resistivity is scaled from the plasma energy on the Fermi surface's mesh to the converged one. The mean free path isn't scaled, and its change with the mesh isn't given. With an eighth of the points on the mesh for the Fermi surface, the resistivity comes out within 1%, and the wire's differs by under 1%. The density of states on the mesh for the Fermi surface is 10% above the converged one, so λ is probably about as much too high. The figure that is given for the states at the Fermi level is the converged one, and not the mesh's. These numbers are from the run at 13, 38 and 236 Å. The phonons were calculated directly at none of the wavevectors that would double the primitive cell, so an instability there could be missed."], "on_the_method": {"known_error": "In our tests it gave 0.35 to 1.6 times the measured resistivities of 37 compounds, and typically 0.85 times. Those runs had passed the checks that this one failed."}}, "run_times": {"this_property": ["r²SCAN single point (4 atoms, 6×6×6 k-mesh): 6 s on 4 vCPUs (Intel Xeon).", "r²SCAN relaxation, 2 runs (4 atoms, 4 steps): 7 s (9×9×9 k-mesh) and 10 s (16×16×16 k-mesh) on 4 vCPUs (Intel Xeon).", "r²SCAN DFPT electron–phonon coupling with its ground state, Boltzmann resistivity and Eliashberg equations, 2 runs (4 atoms, 9×9×9 k-mesh, 3×3×3 q-mesh): 2.8 min (24×24×24 fine k- and q-mesh) and 13 min (32×32×32 fine k- and q-mesh) on 16 vCPUs.", "r²SCAN DFPT electron–phonon coupling with its ground state, Boltzmann resistivity and Eliashberg equations, 2 runs (4 atoms, 9×9×9 k-mesh, 3×3×3 q-mesh): 5.8 min (56×56×56 fine k- and q-mesh) and 7.9 min (42×42×42 fine k- and q-mesh) on 60 vCPUs (AMD EPYC).", "Together these used 18 vCPU-hours."]}}